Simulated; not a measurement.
{"formula": "WB", "space_group": "I4_1/amd", "property": "dilute substitutional solute", "of": {"solute": "Ir"}, "method": {"name": "r²SCAN supercell, relaxed in a fixed cell and corrected for its strain", "program": "dft", "known_error": "In pure non-magnetic metals, plain r²SCAN missed 22 measured heats of solution by 0.13 eV on average and up to 0.5, 32 changes of volume by 0.6 Å³ and up to 3.8, with transition metals' the worst, and 18 bindings with a vacancy by 0.07 eV and up to 0.2, and all three heats at saturation were 0.3 to 0.7 eV too high; no compound was checked."}, "notes": ["One atom of Ir took the place of one of W or B in a supercell of 72 atoms that repeats every 9.4 Å, and the atoms were relaxed in the fixed cell. Each of two unlike sites was calculated.", "No site between the atoms was calculated. Each relaxation kept its starting symmetry, so a lower form with less would have been missed. Zero-point motion and the entropy of vibrations are left out.", "The values leave out spin–orbit coupling."], "structure": {"origin_choice": 2, "cell": {"a": 3.129, "c": 16.891}, "sites": [["W", "8e", 0, 0.25, 0.0719], ["B", "8e", 0, 0.25, 0.2188]], "relaxed_in": "r²SCAN", "starting_structure": "a measured one from the Crystallography Open Database"}, "values": {"replaces": "W", "heat_of_solution_from_its_element_eV": 1.18, "chemical_potential_of_the_replaced_atom_for_that_heat_from_its_element_eV": -0.41, "heat_of_solution_at_saturation_eV": 1.59, "change_of_volume_Å3_per_solute_atom": 0.3}, "ground_state": {"method": "r²SCAN", "program": "dft", "energy_above_hull_meV_per_atom": 0, "magnetic_order": "none"}, "notes_on_the_results": {"notes": ["Its heat of solution on W is 1.18 eV, counted from fcc Ir (space group Fm-3m). That is for the growth of the host that favours the solute most, with a chemical potential, counted from the element at 0 K, of −0.41 eV for W, in equilibrium with solid WB₂ from our own calculations. It would be 3.13 eV on B, in the growth that favours each. So those differences aren't site preferences. In a growth in which the host is poorest in W, the Ir prefers the site of W to that of B by 2.32 eV. In a growth in which the host is poorest in B, the Ir prefers the site of W to that of B by 1.57 eV. At saturation the heat on W is 1.59 eV, with chemical potentials, counted from the elements at 0 K, of −0.37 eV for Ir and −0.37 eV for W, in equilibrium with solid W₂Ir₃B₅ from the Materials Project. The higher that is, the less dissolves.", "Relaxing moves the nearest atoms: 7 B by 0.01 Å outwards on average. By the cell's stress and the host's bulk modulus, each atom of Ir would swell the crystal by 0.3 Å³, or 3% of a mean atom's volume. The Ir has next to no moment."]}, "run_times": {"this_property": ["Choice of a supercell: 2 s on 16 vCPUs (Intel Xeon).", "r²SCAN single point, 7 runs: from 26 s (8 atoms, 1,800 k-points) to 2.8 min (72 atoms, 200 k-points) on 16 vCPUs (AMD EPYC), summing to 9.1 min.", "r²SCAN relaxation in a fixed cell, 4 runs (72 atoms, 3×3×3 k-mesh): from 36 s (4 steps) to 60 s (7 steps) on 16 vCPUs (AMD EPYC), summing to 3.3 min.", "Together these used 3.3 vCPU-hours.", "Its runs, timed or not, include those on the perfect crystal, but not any shared ones behind its elements' energies and its competing phases."]}}